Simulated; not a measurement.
{"formula": "ZrTiF6", "space_group": "R-3m", "property": "altermagnetism and spin splitting", "method": {"name": "r²SCAN+U (U = 1.4 eV on Ti)", "program": "dft", "known_error": "Its classing of a given order agreed with a second analysis for all 137 antiferromagnets in our tests, so it is as sure as the calculated order and structure."}, "notes": ["These values belong to the calculated collinear order, which may well not be the real one, and another order would have others.", "The remaining notes are on the crystal's structure and ground state.", "In our tests on five chlorides and bromides, the gap in r²SCAN with a U was up to 1.5 eV too narrow. We have tested no fluoride, whose gap may be several eV too narrow.", "r²SCAN+U can choose the wrong magnetic order, or give one to a crystal that really has none.", "With a U, an order of the d orbitals can distort a crystal far more than it really does."], "structure": {"cell": {"a": 5.866, "c": 14.2}, "sites": [["Zr", "3a", 0, 0, 0], ["Ti", "3b", 0, 0, 0.5], ["F", "18h", 0.1622, 0.8378, 0.082]], "relaxed_in": "r²SCAN+U (U = 1.4 eV on Ti)", "starting_structure": "a measured one from the Crystallography Open Database"}, "values": {"is_altermagnet": false, "largest_spin_moment_within_a_sphere_μB": 1.38}, "ground_state": {"method": "r²SCAN+U", "program": "dft", "energy_above_hull_meV_per_atom": 34, "magnetic_order": "antiferromagnetic"}, "notes_on_the_results": {"notes": ["In the calculated order, spins are opposed in 2/3 of the Ti–Ti pairs at 5.82 Å and in 2/3 at 5.87 Å. The real crystal's pattern can be another.", "It isn't an altermagnet, since a translation takes one spin's atoms to the other's, which makes the two spins' bands the same at every k-point. None of the orders that were searched is one.", "The remaining notes are on the crystal's structure and ground state.", "The crystal's structure is within 0.1 Å of space group Fm-3m.", "The crystal's relaxation began in space group Fm-3m with 8 atoms in the primitive cell, and didn't keep that symmetry."]}}